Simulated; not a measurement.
{"formula": "Cu2MnF8", "space_group": "Fmm2", "property": "magnetic ground state among collinear orders", "method": {"name": "r²SCAN+U (U = 3 eV on Cu and 1.7 eV on Mn)", "program": "dft", "known_error": "On oxides and halides with a U in our tests, it told rightly whether a magnet has a net moment or is an antiferromagnet in 158 of 184, missed measured ordered moments by 0.3 μB on average, and gave an order to 10 of 11 that really have none. Its competing phases and elements may have used one too. Put on one zero, their energies agreed within 0.13 meV per atom in nine of ten, but about one magnetic run in fifty ended in another state."}, "notes": ["The moments are spins alone, and a site's is that within a sphere whose radius is about 0.4 of its atom's shortest bond.", "A label such as Cu1 counts that element's sites, in the structure's order.", "In our tests on five chlorides and bromides, the gap in r²SCAN with a U was up to 1.5 eV too narrow. We have tested no fluoride, whose gap may be several eV too narrow.", "Where Cu is beyond divalent, the gap and the moments can be false: r²SCAN with a U gave both to LaCuO₃, whose films are paramagnetic metals (Wang et al., arXiv:2504.07369, 2025).", "With a U, an order of the d orbitals can distort a crystal far more than it really does."], "caution": "Some of these results are doubtful; see the notes after them.", "values": {"magnetic_order": "antiferromagnetic", "kind_of_order_is_decided_in_this_method": false, "net_moment_μB_per_formula_unit": 0.0, "site_moments_μB": {"Cu1": [0.82, -0.82], "Cu2": [0.78, -0.78], "Mn": [2.45, -2.45], "F3": [0.05, -0.05], "F4": [0.04, -0.04], "F2": [0.04, -0.04]}}, "structure": {"cell": {"a": 6.288, "b": 6.61, "c": 11.518}, "sites": [["Cu", "4a", 0, 0, 0], ["Cu", "4a", 0, 0, 0.3558], ["Mn", "4a", 0, 0, 0.6399], ["F", "8c", 0, 0.2269, 0.8801], ["F", "8c", 0, 0.2283, 0.1302], ["F", "8d", 0.198, 0, 0.5134], ["F", "8d", 0.2152, 0, 0.7386]], "relaxed_in": "r²SCAN+U (U = 3 eV on Cu and 1.7 eV on Mn)", "starting_structure": "a calculated one from the Open Quantum Materials Database"}, "ground_state": {"method": "r²SCAN+U", "program": "dft", "energy_above_hull_meV_per_atom": 99}, "notes_on_the_results": {"notes": ["By their coarse meshes of k-points, the list's energies can be several meV off.", "The crystal's relaxation began in space group I-4 with 11 atoms in the primitive cell, and didn't keep that symmetry.", "The magnetic order is undecided, since the states that were compared may fill their orbitals differently. The values are for the one that ends lowest. Spins are opposed in all of the Cu2–Mn pairs at 3.27 Å and in all of the Cu1–Mn pairs at 3.53 Å. The pairs that F bridges at over 140° are Cu–F–Cu at 3.70 Å (146°), all opposed; and Cu–F–Mn at 4.01 Å (177°), all parallel.", "This is the lowest state found from 27 collinear starts. The list's distances and energies, per Cu or Mn atom, are from rougher runs with fewer k-points, on one structure from earlier in the search, far from the final one. With the two compared states relaxed and with the full k-points, this state lies 450 meV per Cu or Mn atom below parallel spins. The list leaves out further states, from −21 up. In the list, the states at −29, −27 and 0 are metals.", "This order ends lower than in the list, after a relaxation that strains the crystal by up to 2.6% and shifts atoms by up to 0.50 Å.", "The starting structure's symmetry leaves electrons in a partly filled degenerate level, which this order's lower symmetry splits. Parallel spins weren't found with it split alike, so the difference between the two isn't a coupling of spins alone.", "The electrons with a U may settle in several states, and this is the lowest that a search found in this cell. The orbitals with a U have less symmetry than the starting structure, and the atoms were free to follow."]}}